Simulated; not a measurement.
{"formula": "Ba3CaIrO6", "space_group": "R-3c", "property": "lattice thermal conductivity", "of": {"temperature_K": 600}, "method": {"name": "the phonons' Boltzmann equation with three-phonon, four-phonon and isotope scattering but none by spins, and wave-like tunnelling between branches, on forces from r²SCAN", "program": "The DFT code, phono3py 4.13 and FourPhonon 1.3, with our own scripts for the force constants", "known_error": "Our test against measurement left out runs that failed such a check."}, "notes": ["The crystal is taken as perfectly ordered, and any mixing of its elements on one kind of site, as in a solid solution, would usually lower the conductivity, and greatly if their masses differ widely.", "Wavevectors q are in the reciprocal axes of the conventional cell.", "The values leave out spin–orbit coupling.", "The remaining notes are on the crystal's structure and ground state.", "The magnetic orders were compared without spin–orbit coupling, which is strong on Ir, and can change which is lowest.", "r²SCAN can choose the wrong magnetic order, or give one to a crystal that really has none."], "caution": "Some of these results are doubtful; see the notes after them.", "values": {"conductivity_W_per_m_K": null}, "structure": {"cell": {"a": 10.253, "c": 11.741}, "sites": [["Ba", "18e", 0.3623, 0, 0.25], ["Ca", "6a", 0, 0, 0.25], ["Ir", "6b", 0, 0, 0], ["O", "36f", 0.0183, 0.168, 0.3939]], "relaxed_in": "r²SCAN", "starting_structure": "a guess, made by putting other elements into another crystal's structure, and relaxing or resizing it with learned potentials"}, "ground_state": {"method": "r²SCAN", "program": "dft", "energy_above_hull_meV_per_atom": 0, "magnetic_order": "ferromagnetic", "kind_of_order_is_decided_in_this_method": false}, "notes_on_the_results": {"notes": ["The conductivity isn't settled, since the fitted force constants miss the cubic forces by 41.7%, where the limit is 25%. That is a failure of the fit, which in a magnet or a metal can come of the electrons changing their state as the atoms move.", "The solution itself came to 1.73 W/(m K), as a mean over directions. That and the figures below may be far off, and count as no values. The force constants were fitted to the forces in 62 randomly displaced supercells, without the long-range forces of Born charges, for which the crystal's gap in r²SCAN is too narrow.", "By direction, the solution came to 1.49 W/(m K) in the plane of a and b, and 2.21 along c.", "The forces are those of the ferromagnetic state that was calculated, at 0 K. Its spins then have less symmetry than the crystal, so the fit averages the force constants over their domains, and misses the harmonic forces by 10.5%. Heat that the spins carry is left out, and so is their scattering of phonons. That scattering would lower the lattice's part, above all where the spins are disordered. In our test at 300 K, MnF₂, MnO and MnTe, and NiO and Fe₂O₃ with a U, came out at 0.7 to 1.4 times their measured conductivities, but Cr₂O₃ at 3.4 times.", "The heat capacity is 2.46 MJ/(m³ K). In displacements as large as classical thermal motion's, the cubic forces are 25% of the harmonic ones. The strongest bonds set that figure, which says little of a loosely held atom. Over all the modes, most of which carry little heat, the phonons' widths are on average 6.9% of their frequencies. Four-phonon collisions make 5% of the scattering of those that carry the heat.", "Half of the heat is carried by phonons below 56 cm⁻¹, and nine tenths below 210, in a spectrum that reaches 572. Half is carried by free paths of over 8.3 nm, in modes that hold 1.2% of the heat capacity. Half is carried by phonons that are faster than 2.4 km/s, and half by those that live longer than 3.0 ps. These medians follow whichever modes still carry the heat, so more scattering can raise them.", "By frequency, in steps of 50 cm⁻¹ from zero, the shares of the heat are 45, 30, 11, 3, 3, 2, 1 and 2%, with 4% above 400. By branch, counted from the lowest at each wavevector, the first 6 carry 18, 21, 26, 3, 1 and 1%, and the other 60 together 29%.", "These are the 8 modes with the largest shares of the heat on this mesh of 375 wavevectors, each with its number of equivalent wavevectors, its frequency, speed and lifetime, and their joint share: branch 3 at q = (1/5, 0, 0), ×6, 35 cm⁻¹, 4.5 km/s, 13 ps, 7.7%; branch 3 at q = (0, 1/5, 1/5), ×6, 44 cm⁻¹, 4.4 km/s, 7.3 ps, 3.2%; branch 3 at q = (0, 0, 1/5), ×2, 29 cm⁻¹, 5.0 km/s, 17 ps, 3.0%; branch 3 at q = (1/5, 0, 1/5), ×6, 43 cm⁻¹, 4.3 km/s, 6.1 ps, 2.6%; branch 2 at q = (0, 1/5, 1/5), ×6, 26 cm⁻¹, 2.7 km/s, 14 ps, 2.3%; branch 2 at q = (1/5, 0, 1/5), ×6, 27 cm⁻¹, 2.8 km/s, 12 ps, 2.3%; branch 2 at q = (1/5, 0, 0), ×6, 20 cm⁻¹, 2.6 km/s, 11 ps, 2.2%; branch 1 at q = (1/5, 0, 0), ×6, 16 cm⁻¹, 2.2 km/s, 14 ps, 2.0%. The modes nearest Γ also stand for the longer waves that the mesh misses, so their shares, and those of the lowest frequencies, depend on the mesh.", "It would be 4% higher without four-phonon scattering, the same with one isotope of each element, and the same by relaxation times, which treat every collision as resisting the flow. Tunnelling between modes gives 27% of it, or 0.46 W/(m K), which is left out of the shares of the heat above. Our own correction for the longest sound waves, which phono3py's mesh samples poorly, gives 9% of the conductivity. In grains of 100 nm, whose walls scatter every phonon, it is 1.55 W/(m K), or 90% as much. That includes 0.46 W/(m K) of tunnelling, which was calculated again with the walls' scattering added to the modes' widths. Of the heat in those grains, tunnelling aside, half is carried below 62 cm⁻¹ and nine tenths below 249, and the lowest three branches carry 60%. With tunnelling, the conductivity within such a grain is 1.31 W/(m K) along a, 1.31 along b and 2.03 along c. Tunnelling isn't calculated again for the mean values without four-phonon scattering and with one isotope of each element, but is held at 0.46 W/(m K).", "By the fitted force constants, the lowest optical mode at Γ is 85 cm⁻¹, moving the atoms mostly perpendicular to c, with 96% of its kinetic energy on Ba; and the lowest mode of the waves that double the cell, at q = (1/2, 0, 1/2), is 52 cm⁻¹, moving the atoms mostly perpendicular to c, with 63% of its kinetic energy on Ba, 21% on Ir and 11% on O. A mode can be low because its atoms are heavy, so these shares needn't show which atom is held most loosely.", "At 600 K its phonons are strongly damped. Heat then also shifts their frequencies, which is left out, and can change the value by a third or more.", "A separate calculation of its harmonic spectrum, by frozen waves, found no imaginary mode at its own wavevectors.", "The remaining notes are on the crystal's structure and ground state.", "The magnetic order is undecided, since the lowest states are too close to rank with confidence.", "A distortion to a lower symmetry strains the crystal by up to 0.7% and shifts atoms by up to 0.04 Å, which is averaged out in the structure that is given.", "Without a U, the gap in r²SCAN of a compound with moments on an open d shell can be several times too narrow."]}, "run_times": {"this_property": ["Drawing of randomly displaced supercells: 2 s on 4 vCPUs (AMD EPYC).", "r²SCAN single point, 68 runs (spin-polarised): from 93 s (66 atoms, 18 k-points) to 11 min (110 atoms, 36 k-points) on 16 vCPUs (AMD EPYC), summing to 4.5 h.", "phono3py and FourPhonon, phonon Boltzmann transport with three-phonon scattering and randomly sampled four-phonon processes, after a fit of force constants to given forces (22 atoms, 375 three-phonon q-points): 7.4 min on 16 vCPUs (AMD EPYC).", "Together these used 74 vCPU-hours."]}}